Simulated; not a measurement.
{"formula": "Sr7CaCoFe7O24", "space_group": "R3m", "property": "Bader charges", "method": {"name": "r²SCAN+U (U = 2.3 eV on Co and 2.5 eV on Fe), with Bader's analysis of the density", "program": "our DFT code", "known_error": "In our tests on over 100 crystals, our DFT code's and VASP's mean charges of an element differed by 0.01 e in the median, and by about 0.3 e at most, in perchlorates, where our DFT code's match a calculation with all the electrons."}, "notes": ["A Bader charge is not an oxidation state: in a salt it's usually smaller, and in an alloy it also counts how the atoms share the space.", "Our own script averages the atoms' charges, and gives any maximum of the density on a bond between two like atoms of a non-metal or metalloid to those atoms.", "Electrons between the atoms, as in an electride, count as an atom's unless the density has a maximum there.", "The remaining notes are on the crystal's structure and ground state.", "r²SCAN+U can choose the wrong magnetic order, or give one to a crystal that really has none."], "caution": "The crystal's structure or ground state is in some doubt; see the notes after the results.", "structure": {"cell": {"a": 10.839, "c": 13.284}, "sites": [["Sr", "3a", 0, 0, 0], ["Sr", "9b", 0.1657, 0.8343, 0.332], ["Sr", "9b", 0.1677, 0.8323, 0.8329], ["Ca", "3a", 0, 0, 0.4955], ["Co", "3a", 0, 0, 0.2496], ["Fe", "3a", 0, 0, 0.7482], ["Fe", "9b", 0.1661, 0.8339, 0.5821], ["Fe", "9b", 0.1671, 0.8329, 0.0826], ["O", "9b", 0.0842, 0.9158, 0.1656], ["O", "9b", 0.0827, 0.9173, 0.6643], ["O", "9b", 0.2497, 0.7503, 0.4987], ["O", "9b", 0.2506, 0.7494, 1.0018], ["O", "18c", 0.0008, 0.2478, 0.4996], ["O", "18c", 0.083, 0.4156, 0.6652]], "relaxed_in": "r²SCAN+U (U = 2.3 eV on Co and 2.5 eV on Fe)", "starting_structure": "a calculated one from the Materials Project"}, "values": {"mean_charges_e": {"Sr": 1.63, "Ca": 1.65, "Co": 1.63, "Fe": 1.97, "O": -1.19}, "mean_basin_volumes_Å3": {"Sr": 14.9, "Ca": 11.9, "Co": 7.0, "Fe": 6.6, "O": 11.7}}, "ground_state": {"method": "r²SCAN+U", "program": "our DFT code", "energy_above_hull_meV_per_atom": 21, "magnetic_order": "ferromagnetic"}, "notes_on_the_results": {"notes": ["The remaining notes are on the crystal's structure and ground state.", "The Co and Fe ions lie on a symmetry axis and, by a rough count from the net moment, may have their d level partly filled, and no run started from a Jahn–Teller distortion that alternates from ion to ion. So r²SCAN+U could have missed a gap that needs such a distortion, or an order of the orbitals or charges.", "The crystal comes out as a metal with its U, which suits insulators: a U favours moments, and an order of charges or orbitals that would open a gap can be missed."]}, "run_times": {"this_property": ["Our DFT code, r²SCAN+U single point with Bader charges (40 atoms, 256 k-points, spin-polarised): 5.2 min on 16 vCPUs (Intel Xeon)."]}}